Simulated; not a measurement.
{"formula": "AlNbO4", "space_group": "Pnc2", "property": "elastic stiffness", "method": {"name": "r²SCAN, from the stresses under strains of about 1% with the atoms relaxed, at 0 K", "program": "dft", "known_error": "In our tests of r²SCAN on semiconductors and insulators without moments, the bulk modulus was typically 6% from the measured one (167 crystals), and the shear modulus 4%, mostly too high (57)."}, "notes": ["The constants are the independent ones, in Voigt's notation, with x along a and y in the plane of a and b.", "The first three moduli are a polycrystal's, as Hill's means of Reuss's and Voigt's bounds, and they give the sound speeds and the Debye temperature. The hydrostatic bulk modulus is a single crystal's, in the limit of zero pressure. The minimum conductivity is Cahill's estimate of what vibrations alone would carry in the same solid fully disordered, at high temperature, and isn't the crystal's.", "An elastically stable crystal can still have unstable vibrations.", "The remaining notes are on the crystal's structure and ground state.", "In a wide-gap oxide of Ti, V, Nb, Ta, Mo or W, the gap in r²SCAN is typically 0 to 15% below the measured edge of absorption, by our tests."], "structure": {"cell": {"a": 4.82, "b": 4.601, "c": 5.459}, "sites": [["Al", "2a", 0, 0, 0], ["Nb", "2b", 0.5, 0, 0.3577], ["O", "4c", 0.1741, 0.2341, 0.2687], ["O", "4c", 0.3172, 0.7161, 0.544]], "relaxed_in": "r²SCAN", "starting_structure": "a guess, made by putting other elements into a known structure and scaling its cell"}, "values": {"bulk_modulus_GPa": 210, "shear_modulus_GPa": 86.7, "young_modulus_GPa": 229, "poisson_ratio": 0.32, "elastically_stable": true, "elastic_constants_GPa": {"C11": 404, "C12": 166, "C13": 95.1, "C22": 383, "C23": 164, "C33": 290, "C44": 69.2, "C55": 57.6, "C66": 111}, "density_g_per_cm3": 5.04, "hydrostatic_bulk_modulus_GPa": 205, "bulk_modulus_bounds_GPa": [205, 214], "shear_modulus_bounds_GPa": [82.5, 91.0], "universal_anisotropy_index": 0.56, "bulk_over_shear_modulus": 2.42, "young_moduli_along_x_y_z_GPa": [329, 256, 218], "linear_compressibilities_along_x_y_z_per_TPa": [1.53, 0.91, 2.44], "longitudinal_sound_speed_km_per_s": 8.03, "transverse_sound_speed_km_per_s": 4.15, "mean_sound_speed_km_per_s": 4.64, "debye_temperature_K": 640, "minimum_lattice_thermal_conductivity_W_per_m_K": 1.9}, "ground_state": {"method": "r²SCAN", "program": "dft", "energy_above_hull_meV_per_atom": 40, "magnetic_order": "none"}, "notes_on_the_results": {"notes": ["The remaining notes are on the crystal's structure and ground state.", "The crystal lies 40 meV per atom above another structure of this formula, one from the Materials Project in space group C2/m."]}, "run_times": {"this_property": ["r²SCAN relaxation in a fixed cell for the elastic constants, 6 runs (12 atoms, 150 k-points): from 11 s (5 steps) to 19 s (6 steps) on 16 vCPUs, summing to 90 s.", "r²SCAN relaxation in a fixed cell for the elastic constants (12 atoms, 150 k-points, 1 step): 12 s on 4 vCPUs (AMD EPYC).", "Together these used 25 vCPU-minutes."]}}